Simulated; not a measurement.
{"formula": "SrCuGaF6", "space_group": "C2", "property": "Raman spectrum", "method": {"name": "harmonic modes at Γ, from force constants, Born charges and Raman tensors by perturbation theory in r²SCAN, with Placzek's formula for a powder's areas at 532 nm and 300 K, off resonance", "program": "The DFT code, with our own scripts for the modes, their symmetries and their areas", "known_error": "In our tests on 40 insulators, half of 110 measured Raman lines were met within 1.4%, and nine in ten within 7%; the line of largest area was the one that is measured strongest in 8 of 10 crystals (whose spectra we took from memory), and no efficiency was set against a measured one."}, "notes": ["Strongest means of largest area. Widths aren't calculated, and a narrow line may stand taller.", "Only a few kinds of bond are examined in naming a mode's motion, so it may also stretch others.", "Copper's filled 3d levels lie too high in r²SCAN, which often makes the gap far too narrow, so the electrons' response may be several times too large.", "Stability away from Γ wasn't calculated.", "The remaining notes are on the crystal's structure and ground state.", "r²SCAN puts Cu's and Ag's filled d levels too high, so such a compound's gap is typically 1 to 2 eV too narrow, and can close."], "caution": "Some of these results are doubtful; see the notes after them.", "structure": {"cell": {"a": 5.4, "b": 9.529, "c": 5.029, "beta": 92.37}, "sites": [["Sr", "2a", 0, 0, 0], ["Cu", "2b", 0, 0.3343, 0.5], ["Ga", "2b", 0, 0.673, 0.5], ["F", "4c", 0.1687, 0.5364, 0.3066], ["F", "4c", 0.1676, 0.8202, 0.3128], ["F", "4c", 0.24, 0.1802, 0.2406]], "relaxed_in": "r²SCAN", "starting_structure": "a calculated one from the Alexandria database"}, "values": {"lines_allowed_by_symmetry": 24, "strongest_line_cm-1": 537, "strongest_line_percent_of_area": 28, "strongest_line_efficiency_1e-9_per_cm_per_sr": 37, "total_efficiency_1e-9_per_cm_per_sr": 130, "lines": [{"frequency_cm-1": 18, "symmetry": "B", "area_percent_of_strongest": null, "kinetic_energy_and_motion": "F 51%, Cu 32%"}, {"frequency_cm-1": 67, "symmetry": "A", "area_percent_of_strongest": 3, "kinetic_energy_and_motion": "F 95%"}, {"frequency_cm-1": 80, "symmetry": "B", "area_percent_of_strongest": 5, "kinetic_energy_and_motion": "Cu 49%, F 24%, Sr 23%"}, {"frequency_cm-1": 107, "symmetry": "A", "area_percent_of_strongest": 8, "kinetic_energy_and_motion": "Cu 72%, Sr 19%; stretches Cu–F"}, {"frequency_cm-1": 114, "symmetry": "B", "area_percent_of_strongest": 3, "kinetic_energy_and_motion": "F 71%, Sr 26%"}, {"frequency_cm-1": 143, "symmetry": "A", "area_percent_of_strongest": "<1", "kinetic_energy_and_motion": "F 56%, Sr 37%"}, {"frequency_cm-1": 152, "symmetry": "B", "area_percent_of_strongest": "<1", "kinetic_energy_and_motion": "Sr 38%, F 31%, Cu 30%"}, {"frequency_cm-1": 177, "symmetry": "B", "area_percent_of_strongest": 3, "kinetic_energy_and_motion": "F 70%, Sr 18%"}, {"frequency_cm-1": 189, "symmetry": "A", "area_percent_of_strongest": 4, "kinetic_energy_and_motion": "F 72%, Sr 16%"}, {"frequency_cm-1": 203, "symmetry": "B", "area_percent_of_strongest": 6, "kinetic_energy_and_motion": "F 78%, Sr 18%"}, {"frequency_cm-1": 230, "symmetry": "A", "area_percent_of_strongest": 30, "kinetic_energy_and_motion": "F 98%"}, {"frequency_cm-1": 240, "symmetry": "B", "area_percent_of_strongest": 3, "kinetic_energy_and_motion": "F 59%, Ga 16%, Cu 15%"}, {"frequency_cm-1": 245, "symmetry": "B", "area_percent_of_strongest": 9, "kinetic_energy_and_motion": "F 66%, Ga 30%"}, {"frequency_cm-1": 258, "symmetry": "B", "area_percent_of_strongest": 3, "kinetic_energy_and_motion": "F 50%, Ga 42%"}, {"frequency_cm-1": 264, "symmetry": "A", "area_percent_of_strongest": 21, "kinetic_energy_and_motion": "F 95%"}, {"frequency_cm-1": 273, "symmetry": "A", "area_percent_of_strongest": 5, "kinetic_energy_and_motion": "F 61%, Ga 38%"}, {"frequency_cm-1": 357, "symmetry": "B", "area_percent_of_strongest": 6, "kinetic_energy_and_motion": "F 99%; stretches Ga–F"}, {"frequency_cm-1": 361, "symmetry": "A", "area_percent_of_strongest": 80, "kinetic_energy_and_motion": "F 99%; stretches Cu–F"}, {"frequency_cm-1": 370, "symmetry": "A", "area_percent_of_strongest": 34, "kinetic_energy_and_motion": "F 99%; stretches Ga–F"}, {"frequency_cm-1": 388, "symmetry": "B", "area_percent_of_strongest": 1, "kinetic_energy_and_motion": "F 77%, Cu 17%; stretches Cu–F"}, {"frequency_cm-1": 461, "symmetry": "A", "area_percent_of_strongest": 17, "kinetic_energy_and_motion": "F 84%, Ga 16%; stretches Ga–F"}, {"frequency_cm-1": 465, "symmetry": "B", "area_percent_of_strongest": 4, "kinetic_energy_and_motion": "F 79%, Ga 21%; stretches Ga–F"}, {"frequency_cm-1": 501, "symmetry": "B", "area_percent_of_strongest": 6, "kinetic_energy_and_motion": "F 76%, Ga 23%; stretches Ga–F"}, {"frequency_cm-1": 537, "symmetry": "A", "area_percent_of_strongest": 100, "kinetic_energy_and_motion": "F 99%; stretches Ga–F"}], "optical_modes_by_where_symmetry_allows_them": {"Raman and infrared": "11A + 13B"}, "mean_electronic_permittivity": 2.33}, "ground_state": {"method": "r²SCAN", "program": "dft", "energy_above_hull_meV_per_atom": 119, "magnetic_order": "none"}, "notes_on_the_results": {"notes": ["Its lines under 50 cm⁻¹ aren't counted among the strongest, in the shares or in the efficiencies. They lie close to the laser's own line, and their areas go nearly as the inverse square of an unsure frequency. As calculated, and in percent of the strongest line above 50 cm⁻¹, the area is 2 at 18 cm⁻¹.", "The line at 361 cm⁻¹ is 80% as strong as the strongest, so the calculation's error could make them change places.", "In the vibration at 537 cm⁻¹, with the largest move of an atom taken as 0.1 Å, the first-order changes of length include +0.04 to +0.11 Å for Ga–F (1.88 to 1.93 Å long, and changing most at 1.88) and −0.09 to −0.04 Å for Sr–F (2.43 to 2.47 Å long, and changing most at 2.43).", "For the three strongest lines above 50 cm⁻¹, the sites with at least 15% of the kinetic energy are: F1 (50%) and F3 (36%) in the A line at 537 cm⁻¹; F2 (71%) and F3 (19%) in the A line at 361 cm⁻¹; F3 (45%) and F2 (43%) in the A line at 370 cm⁻¹. An element's sites are numbered in the structure's order.", "With a least direct gap of only 1.36 eV in r²SCAN, the Raman strengths are rough, and in our test a gap of 1.2 eV gave ZnO the wrong strongest line. They grow fast as a gap narrows, so any error in the gap shows in them, and a laser of 2.33 eV that is near the real gap, or above it, gives other strengths, by resonance.", "The lowest frequency is too near zero to tell whether the crystal would distort, since for such a vibration a real one under 20 cm⁻¹ can't be told from an imaginary one.", "The polar mode at 18 cm⁻¹ is so soft that a small error in the forces would move it far.", "Polar modes are given at their transverse frequencies, with only the Raman area that is scattered within about 15 cm⁻¹ of those. Their longitudinal and oblique waves scatter at other frequencies, up to 558 cm⁻¹, and are left out of the lines, the total and the shares."]}, "run_times": {"this_property": ["r²SCAN DFPT Γ-point phonons, permittivity and Born charges with their ground state (9 atoms, 180 k-points, further k-points of its own for the field's response): 28 s on 16 vCPUs (AMD EPYC).", "r²SCAN DFPT Raman tensors and χ⁽²⁾ with their ground state (9 atoms, 5×5×5 k-mesh, further k-points of its own for the field's response): 93 s on 16 vCPUs (AMD EPYC).", "Together these used 32 vCPU-minutes."]}}